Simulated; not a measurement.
{"formula": "Cr2MoF8", "space_group": "C2/m", "property": "electric field gradients and quadrupole couplings", "method": {"name": "r²SCAN+U (U = 1 eV on Cr and 2.7 eV on Mo)", "program": "dft", "known_error": "In our tests on 74 crystals, none a known magnet or with a U, 83 quadrupole couplings lay typically 10% from the measured ones, but small ones can be far off, and in four salts with nearly degenerate d orbitals Fe's Mössbauer splittings were mostly 1.6 to 3 times too large."}, "notes": ["The gradients are for atoms at rest. Vzz is the tensor's principal value of largest size. A coupling is the size of eQVzz/h, for the isotope's tabulated quadrupole moment Q (Stone, IAEA, INDC(NDS)-0833, 2021). A site's number counts its element's sites in the structure's order.", "The gradients are those of the magnetic state, whose order, uneven filling of the orbitals or slight distortion can give a site a gradient or an asymmetry that the structure's symmetry forbids. Where it makes a site's atoms differ, the largest is given. An NQR line leaves out the hyperfine field of that order, which would split it.", "The remaining notes are on the crystal's structure and ground state.", "r²SCAN+U can choose the wrong magnetic order, or give one to a crystal that really has none."], "caution": "Some of these results are doubtful; see the notes after them.", "values": {"sites": {"Cr": {"Vzz_1e21_V_per_m2": -0.72, "asymmetry": 0.36, "Vzz_axis": "along b (towards a neighbouring F)", "isotope": "53Cr", "quadrupole_coupling_size_MHz": 2.6, "highest_NQR_line_MHz": 1.33}, "Mo": {"Vzz_1e21_V_per_m2": 3.22, "asymmetry": 0.66, "isotope": "95Mo", "quadrupole_coupling_size_MHz": 1.71, "highest_NQR_line_MHz": 0.479}, "F1": {"Vzz_1e21_V_per_m2": 12.4, "asymmetry": 0.2}, "F2": {"Vzz_1e21_V_per_m2": -9.72, "asymmetry": 0.56}, "F3": {"Vzz_1e21_V_per_m2": 11.6, "asymmetry": 0.22}}}, "structure": {"cell": {"a": 9.455, "b": 6.866, "c": 4.289, "beta": 91.69}, "sites": [["Cr", "4i", 0.3804, 0, 0.7473], ["Mo", "2a", 0, 0, 0], ["F", "4i", 0.1783, 0, 0.7389], ["F", "4i", 0.4091, 0, 0.2487], ["F", "8j", 0.1079, 0.2192, 0.2389]], "relaxed_in": "r²SCAN+U (U = 1 eV on Cr and 2.7 eV on Mo)", "starting_structure": "a calculated one from the Alexandria database"}, "ground_state": {"method": "r²SCAN+U", "program": "dft", "energy_above_hull_meV_per_atom": 96, "magnetic_order": "ferrimagnetic"}, "notes_on_the_results": {"notes": ["At Cr, a coarser mesh of k-points changes the gradient by 15%.", "By Löwdin's projections, Cr's d orbitals hold 4.18 electrons, and dxy + dx²−y² − (dxz + dyz)/2 − dz² is +0.15, with z along the axis of Vzz. These counts move charge from anions to cations, so they compare only between sites with like neighbours, and to about 0.03 electron. A positive imbalance makes Vzz more positive, but uneven p orbitals, which aren't counted, often outweigh it.", "At Mo, F1, F2 and F3, a coarser mesh of k-points may change the gradient by up to a quarter, or by 0.04 × 10²¹ V/m² where it is small.", "The remaining notes are on the crystal's structure and ground state.", "The lowest calculated mixture of competing phases rests on the fitted energy of Mo, with which that metal's compounds are usually off by 0.1 eV for each of its atoms, and seldom by over 0.3. Alloys and other metal-rich compounds of Mo are left out in r²SCAN+U, and one of them might lower the mixture.", "The electrons with a U may settle in several states, and this is the lowest that a search found in this cell.", "The ground state's Fermi level lies about 0.8 eV above a gap of about 1.2 eV, with 1 electron between them for every 11 atoms, and about 0.6 eV below a gap of about 0.7 eV, with 1 hole between them for every 11 atoms.", "The crystal comes out as a metal with its U, which suits insulators: a U favours moments, and an order of charges or orbitals that would open a gap can be missed."]}, "run_times": {"this_property": ["r²SCAN+U single point with electric field gradients, 2 runs (11 atoms, spin-polarised): 39 s (686 k-points) and 78 s (1,500 k-points) on 16 vCPUs (AMD EPYC).", "r²SCAN+U single point (11 atoms, 672 k-points, spin-polarised): 48 s on 16 vCPUs (AMD EPYC).", "Together these used 44 vCPU-minutes."]}}